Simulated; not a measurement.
{"formula": "La5Pd2Bi", "space_group": "I4/mcm", "property": "magnetic ground state among collinear orders", "method": {"name": "r²SCAN", "program": "dft", "known_error": "On metals with no moment on V to Ni or in an f shell in our tests, it told rightly whether a magnet has a net moment or is an antiferromagnet in 4 of 7, gave moments to 7 of 18 that have no magnetic order, and made weak magnets' moments several times too large. Its competing phases and elements may have used any of our builds. Put on one zero, their energies agreed within 0.13 meV per atom in nine of ten, but about one magnetic run in fifty ended in another state."}, "notes": ["The moments are spins alone, and a site's is that within a sphere whose radius is about 0.4 of its atom's shortest bond.", "A label such as La1 counts that element's sites, in the structure's order.", "The values with spin–orbit coupling rest on a further run, with no atom moved and the spins started along c. All the others leave it out."], "caution": "Some of these results are doubtful; see the notes after them.", "structure": {"cell": {"a": 8.322, "c": 14.078}, "sites": [["La", "4c", 0, 0, 0], ["La", "16l", 0.1535, 0.6535, 0.1394], ["Pd", "8h", 0.3598, 0.8598, 0], ["Bi", "4a", 0, 0, 0.25]], "relaxed_in": "r²SCAN", "starting_structure": "a calculated one from the Alexandria database"}, "values": {"magnetic_order": "ferromagnetic", "kind_of_order_is_decided_in_this_method": true, "net_moment_μB_per_formula_unit": 0.93, "magnetisation_T": 0.045, "site_moments_μB": {"La1": -0.06, "La2": 0.08, "Pd": 0.03}, "spin_polarisation_at_fermi_level_percent": -3, "with_spin_orbit": {"net_spin_moment_μB_per_formula_unit": 0.91}, "without_it_on_the_same_k_points": {"net_spin_moment_μB_per_formula_unit": 0.92}, "list_of_orders": [{"order": "parallel spins", "energy_meV_per_magnetic_atom": 0}, {"order": "no moments", "energy_meV_per_magnetic_atom": 5.3}]}, "ground_state": {"method": "r²SCAN", "program": "dft", "energy_above_hull_meV_per_atom": 42}, "notes_on_the_results": {"notes": ["By their coarse meshes of k-points, the list's energies can be several meV off.", "The polarisation is averaged over about 0.1 eV, and is negative since it favours the minority spin.", "DFT often gives a metal weak moments that the real one lacks, so this one's may not be real.", "This is the lowest state found from eight collinear starts. The list's distances and energies, per La, are from rougher runs with fewer k-points, on the structure relaxed from parallel spins. With the two compared states relaxed and with the full k-points, the best other state lies 4.8 meV per La higher."]}}